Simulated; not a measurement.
{"formula": "HoMnO3", "space_group": "P6_3cm", "property": "the elastic constants, and the bulk, shear and Young's moduli, in a hybrid", "method": {"name": "small strains in a hybrid, starting from the crystal as relaxed in r²SCAN0", "program": "dft", "run_in": "r²SCAN0", "as_run": ["The DFT code strained the relaxed crystal in r²SCAN0. Its stresses aren't corrected for its coarse k-mesh, since we make no such correction for a magnetic insulator."], "in_general": "The crystal is strained slightly along each independent direction, in the hybrid that relaxed it and its own magnetic order. Each cell's atoms are relaxed on a coarse k-mesh, and r²SCAN's change of stress on a fine one corrects for that, except in a magnetic or correlated insulator, or where a strain nearly closes r²SCAN's gap. The moduli are Hill's means at 0 K. The DFT code relaxes the crystal and each strained cell's atoms, and gives the stresses. Our own scripts combine them and fit the constants.", "caveats": ["Our PAW files hold the 4f electrons of Ho in the core, as those of a trivalent ion, so its 4f moments and levels are left out unless a method treats that shell by name."]}, "notes": ["The DFT code strained the relaxed crystal in r²SCAN0. Its stresses aren't corrected for its coarse k-mesh, since we make no such correction for a magnetic insulator."], "values": {"bulk_modulus_in_GPa": 186, "shear_modulus_in_GPa": 87, "Young's_modulus_in_GPa": 225}, "structure": {"cell": {"a": 6.07, "c": 11.338}, "sites": [["Ho", "2a", 0, 0, 0], ["Ho", "4b", "1/3", "2/3", 0.0448], ["Mn", "6c", 0.3337, 0, 0.2756], ["O", "2a", 0, 0, 0.2993], ["O", "4b", "1/3", "2/3", 0.2557], ["O", "6c", 0.3059, 0, 0.1125], ["O", "6c", 0.3602, 0, 0.4385]], "relaxed_in": "r²SCAN0", "starting_structure": "a measured one from the Crystallography Open Database"}, "notes_on_the_results": {"notes": ["Elastic constants in GPa (atoms relaxed under strains of about 1%, x along a and y in the plane of a and b, averaged over magnetic domains): C₁₁ = 256, C₁₂ = 126, C₁₃ = 142, C₃₃ = 367, C₄₄ = 114.", "A polycrystal, by Hill's mean: bulk modulus 186 GPa, shear modulus 86.9 GPa, Young's modulus 225 GPa, Poisson's ratio 0.30."], "on_the_method": {"caveats": ["Its ground state is ferrimagnetic by opposed spins, unequal in size or number, on sites that are all alike in the starting structure."]}}, "run_times": {"this_calculation": ["r²SCAN0 relaxation in a fixed cell for the elastic constants, 7 runs (30 atoms, 18 k-points, spin-polarised): from 9.6 min (4 steps) to 61 min (12 steps) on 16 vCPUs, summing to 4.4 h."]}}